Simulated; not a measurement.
{"formula": "RbBiCr2O8", "space_group": "Pnna", "property": "electric field gradients and quadrupole couplings", "method": {"name": "r²SCAN", "program": "dft", "known_error": "In our tests on 74 crystals, 83 quadrupole couplings of various elements lay typically 10% from the measured ones, and within 25% four times in five, though small ones can be far off."}, "notes": ["The gradients are for atoms at rest. Vzz is the tensor's principal value of largest size. A coupling is the size of eQVzz/h, for the isotope's tabulated quadrupole moment Q (Stone, IAEA, INDC(NDS)-0833, 2021, and for Bi arXiv:2503.19488). A site's number counts its element's sites in the structure's order. The gradients are calculated with harder PAW data than usual, which can change the gradients at elements other than Bi by about a tenth.", "Spin–orbit coupling is left out, which can move the gradients at and beside Bi. In our tests it moved some heavy elements' by next to nothing, and Bi's in Bi₂Se₃ by over half.", "The remaining notes are on the crystal's structure and ground state.", "With spin–orbit coupling a gap in r²SCAN is usually too narrow, so it needn't be nearer the real one than the gap without."], "caution": "Some of these results are doubtful; see the notes after them.", "values": {"sites": {"Rb": {"Vzz_1e21_V_per_m2": -3.35, "asymmetry": 0.4, "isotope": "87Rb", "quadrupole_coupling_size_MHz": 10.8, "highest_NQR_line_MHz": 5.56}, "Bi": {"Vzz_1e21_V_per_m2": -19.1, "asymmetry": 0.34, "Vzz_axis": "along c", "isotope": "209Bi", "quadrupole_coupling_size_MHz": 194, "highest_NQR_line_MHz": 32.1}, "Cr": {"Vzz_1e21_V_per_m2": 1.94, "asymmetry": 0.73, "isotope": "53Cr", "quadrupole_coupling_size_MHz": 7.03, "highest_NQR_line_MHz": 3.82}, "O1": {"Vzz_1e21_V_per_m2": 4.09, "asymmetry": 0.71, "isotope": "17O", "quadrupole_coupling_size_MHz": 2.53, "highest_NQR_line_MHz": 0.702}, "O2": {"Vzz_1e21_V_per_m2": 1.65, "asymmetry": 0.82, "isotope": "17O", "quadrupole_coupling_size_MHz": 1.02, "highest_NQR_line_MHz": 0.279}, "O3": {"Vzz_1e21_V_per_m2": 2.53, "asymmetry": 0.36, "isotope": "17O", "quadrupole_coupling_size_MHz": 1.56, "highest_NQR_line_MHz": 0.458}, "O4": {"Vzz_1e21_V_per_m2": 6.19, "asymmetry": 0.33, "isotope": "17O", "quadrupole_coupling_size_MHz": 3.83, "highest_NQR_line_MHz": 1.13}}}, "structure": {"cell": {"a": 10.056, "b": 13.079, "c": 5.707}, "sites": [["Rb", "4d", 0.0797, 0.25, 0.25], ["Bi", "4c", 0.25, 0, 0.7067], ["Cr", "8e", 0.0846, 0.5849, 0.2668], ["O", "8e", 0.0752, 0.1138, 0.7919], ["O", "8e", 0.0993, 0.0324, 0.315], ["O", "8e", 0.1547, 0.6531, 0.0633], ["O", "8e", 0.1597, 0.6007, 0.5278]], "relaxed_in": "r²SCAN", "starting_structure": "a measured one from the Crystallography Open Database"}, "ground_state": {"method": "r²SCAN", "program": "dft", "energy_above_hull_meV_per_atom": 0, "magnetic_order": "none"}, "notes_on_the_results": {"notes": ["By Löwdin's projections, Bi's p orbital along the axis of Vzz holds 0.52 electrons, and the two across it 0.46 each on average. These counts move charge from anions to cations, so they compare only between sites with like neighbours, and to about 0.03 electron. In our tests an imbalance of under 0.2 electron followed the gradient poorly.", "Where the asymmetry is near 1, Vzz's sign and axis say little.", "The remaining notes are on the crystal's structure and ground state.", "The ground state's band edges weren't searched for again with spin–orbit coupling, so its gap with that may be too wide.", "Without spin–orbit coupling, a wide gap in r²SCAN of an oxide of Bi is typically within about 10% of the measured edge of absorption."]}, "run_times": {"this_property": ["r²SCAN single point with electric field gradients (48 atoms, 60 k-points, 800 eV cutoff): 78 s on 16 vCPUs (AMD EPYC).", "r²SCAN single point (48 atoms, 60 k-points): 42 s on 16 vCPUs (AMD EPYC).", "Together these used 32 vCPU-minutes."]}}